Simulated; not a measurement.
{"material": "amorphous SiO₂/largely crystalline HfO₂ with an oxide layer of 50% Sc and 50% V", "family": "dipole layers between amorphous silica and largely crystalline hafnia", "design": {"dopant": "Sc", "codopant": "V", "share": 50}, "added_cations_1e14_per_cm2": {"Sc": 3.63, "V": 3.63}, "method": "Learned potentials made this structure. NEP89 quenched the two films, and PET-MAD relaxed them, and then, with every mass set to 25 u, melted the middle of the stack at 5000 K, held it at 3200 K for 4.5 ps, cooled it to 1400 K in 9 ps and then to 100 K, and relaxed it. r²SCAN at 500 eV (PAW, Γ point, dipole correction) then relaxed it for up to 12 steps, towards 0.12 eV/Å. Atoms tagged 0 stayed where the potentials put them, and those tagged 2 moved as one body. The undoped stacks' and crystalline oxides' values were calculated beforehand in the DFT code, with the same PAW files. A threshold shift is the vacuum step of a blank, which is the same stack with a layer of HfO₂, less this stack's.", "check_against_measurements": "This method missed its check: for six elements, differences between mean shifts were 0.32 V off, where 0.25 was allowed and predicting no change gives 0.44. That supports a large change's direction, and not its size. The other quantities are unchecked. Measured with Sc alone, in other stacks: −0.05 V for a whole film of its oxide, with fixed charge taken out (Adachi et al., ECS Transactions 11(4), 157, 2007). No measured shift was compared for V.", "limits": "There is no silicon channel, gate metal or fixed charge, and the layer was put at the interface by hand. The potentials have no explicit long-range electrostatics. PET-MAD's energies favour large dipoles more than r²SCAN's do, so it probably exaggerates differences between layers. The slab's free faces can set its gap. The melt's height is fixed by an assumed volume for each oxide, which the added thickness mostly repeats.", "note": "This is one small glass. Its step scatters from glass to glass by 0.6 to 1.2 V, depending on the layer, so only the mean of many is a prediction. A state's shares are as the DFT code divides it among the atoms, and another division would give other shares.", "zero_of_the_shifts": "The blank only adds HfO₂ to HfO₂, which should shift nothing, yet its vacuum step lies 0.26 ± 0.05 V from that of the stack with no layer, for an unknown cause. So the zero of these shifts is unsure by about that much, and those from the blank were mostly more negative than the measured ones. This layer's mean shift is negative from the blank and positive from the stack with no layer, so the calculation doesn't show which way it moves a threshold.", "threshold_shift_of_all_cells_V": {"mean": -0.174, "standard_error": 0.071, "cells": 126, "mean_from_the_stack_with_no_layer": 0.092}, "r2SCAN": {"vacuum_step_hafnia_less_silica_eV": -1.379, "slab_gap_eV": 2.387, "highest_filled_state_shares": {"Si": 0.0, "O": 0.92, "Hf": 0.04, "V": 0.0, "Sc": 0.04}, "lowest_empty_state_shares": {"Si": 0.0, "O": 0.25, "Hf": 0.02, "V": 0.72, "Sc": 0.01}, "threshold_shift_V": -0.237, "largest_force_left_eV_per_angstrom": 0.059, "dopants": {"Sc": {"effective_coordination_number": 4.72, "oxygen_bond_angstrom": 2.079, "share_of_its_oxygens_on_Si": 0.05, "share_of_its_oxygens_on_Hf": 0.8}, "V": {"effective_coordination_number": 3.79, "oxygen_bond_angstrom": 1.711, "share_of_its_oxygens_on_Si": 0.2, "share_of_its_oxygens_on_Hf": 0.4}}, "Si_O_Si_bridges": 46, "oxygens_on_one_Si": 4, "O_O_bonds": 0}, "structure_from_the_learned_potentials": {"cell_angstrom": [10.5, 10.5, 29.0], "elements": "Si O Si O O O O O O Si O O O O Si Si O Si O Si O O O O Si O Si Si O O Si O O Si Si Si O O O Si O Si O O O Si Si Si Si O O O O O O O O O O O Si Si O O Si O O Si O O O O Hf O O O O O O O O O O O Hf Hf Hf O Hf O O O O O Hf Hf O O Hf O Hf O O O Hf O O O O Hf Hf O O Hf O O O O Hf Hf O O Hf Hf O O Hf O O Hf O O O Hf Hf O O O Hf O Hf O Hf O O O O O V V Sc O O Sc O V Sc O O O V O Sc O O O O O", "tags": "111010101100101011100001100001100000100110101101111001101110001000011100111121222112111212221112212122221211222122212111211211122111122112212222111111111111111111111111", "positions_angstrom": [[4.844, 9.651, 11.315], [10.356, 0.97, 10.08], [2.228, 8.758, 11.304], [9.895, 1.526, 5.987], [5.996, 3.586, 12.397], [2.95, 8.216, 5.265], [3.655, 8.843, 12.114], [3.954, 6.67, 8.69], [5.964, 3.544, 18.32], [9.813, 2.86, 13.402], [7.539, 0.433, 5.219], [5.524, 9.154, 5.19], [1.423, 7.359, 11.529], [8.316, 4.594, 7.631], [7.751, 9.594, 11.285], [4.426, 3.384, 8.513], [3.364, 2.8, 12.347], [7.206, 4.652, 8.802], [2.042, 2.227, 10.236], [0.412, 2.685, 6.53], [1.203, 8.597, 7.176], [1.874, 0.763, 8.155], [1.94, 2.366, 6.114], [7.342, 6.166, 9.426], [8.143, 6.486, 10.813], [10.326, 4.081, 5.965], [7.068, 9.426, 5.66], [8.041, 10.284, 8.26], [0.317, 2.795, 8.159], [5.173, 8.805, 9.952], [10.456, 0.474, 11.637], [9.375, 7.399, 7.211], [2.1, 6.208, 6.759], [9.219, 7.242, 5.593], [4.06, 9.236, 5.92], [2.875, 1.327, 6.965], [0.205, 1.7, 12.661], [3.12, 4.274, 8.185], [8.546, 5.795, 5.268], [7.417, 3.958, 11.701], [6.302, 9.865, 12.006], [1.636, 7.568, 5.987], [8.0, 8.012, 11.238], [5.764, 4.244, 8.16], [7.472, 3.682, 10.093], [3.483, 2.039, 10.914], [8.265, 1.59, 6.096], [4.022, 8.284, 8.931], [0.537, 6.792, 10.287], [4.55, 2.901, 10.044], [7.65, 10.206, 9.795], [0.289, 7.352, 5.06], [3.415, 0.221, 5.921], [9.708, 6.012, 10.738], [2.655, 8.776, 9.707], [9.588, 9.929, 7.924], [7.535, 5.553, 11.98], [4.116, 0.573, 11.021], [9.035, 10.257, 12.027], [7.849, 1.303, 7.674], [10.303, 8.498, 7.974], [2.657, 5.803, 8.234], [1.434, 5.912, 9.29], [7.112, 9.356, 7.292], [8.732, 4.411, 6.087], [4.313, 8.902, 7.471], [8.168, 8.371, 5.059], [0.973, 1.686, 9.153], [1.241, 9.974, 11.729], [10.461, 8.108, 9.517], [4.19, 2.051, 7.61], [7.878, 3.098, 5.594], [4.421, 10.004, 18.427], [7.213, 7.794, 15.697], [0.754, 5.95, 20.274], [4.074, 0.14, 16.549], [0.774, 4.235, 23.94], [1.706, 6.461, 14.831], [4.276, 4.236, 23.94], [0.775, 9.484, 23.941], [9.527, 1.826, 21.931], [0.174, 4.26, 13.595], [4.36, 0.687, 20.232], [7.775, 9.483, 23.94], [7.769, 9.887, 18.547], [9.25, 8.357, 16.089], [6.016, 7.368, 19.835], [4.277, 9.484, 23.94], [2.448, 7.413, 19.817], [6.026, 9.801, 22.121], [6.024, 1.828, 21.931], [9.527, 9.801, 22.12], [7.7, 5.926, 20.238], [9.292, 2.383, 14.826], [0.707, 4.607, 18.472], [2.525, 8.334, 23.511], [4.272, 7.044, 23.878], [4.078, 5.319, 11.237], [9.526, 3.084, 23.513], [0.711, 8.605, 16.544], [4.276, 5.669, 22.41], [7.778, 4.235, 23.941], [7.778, 7.042, 23.881], [4.277, 1.794, 23.888], [9.458, 7.178, 19.773], [2.525, 4.553, 22.122], [7.84, 3.152, 20.071], [2.214, 6.131, 18.253], [9.526, 4.548, 22.118], [6.026, 3.084, 23.514], [9.526, 8.333, 23.512], [9.606, 0.384, 18.447], [0.776, 7.042, 23.885], [4.277, 0.422, 22.415], [2.52, 7.08, 21.927], [4.217, 5.926, 20.195], [0.776, 1.793, 23.886], [7.722, 8.497, 20.071], [4.274, 4.606, 18.642], [1.017, 9.979, 18.165], [2.528, 1.831, 21.933], [2.618, 3.365, 18.157], [9.56, 1.939, 19.828], [2.526, 3.086, 23.515], [0.844, 0.696, 20.262], [2.741, 8.681, 18.092], [2.51, 2.101, 19.9], [6.027, 4.552, 22.123], [6.027, 7.077, 21.929], [6.054, 2.079, 19.831], [4.255, 3.213, 20.136], [0.742, 3.224, 19.953], [6.172, 0.675, 18.34], [7.777, 0.419, 22.413], [0.775, 5.671, 22.411], [0.65, 8.457, 19.605], [9.5, 5.678, 18.387], [7.776, 1.792, 23.883], [0.777, 0.421, 22.414], [9.455, 3.041, 18.021], [7.778, 5.668, 22.411], [9.529, 7.077, 21.929], [6.026, 8.334, 23.511], [2.527, 9.805, 22.124], [4.308, 8.459, 19.976], [4.499, 7.667, 15.989], [4.425, 2.932, 15.618], [8.916, 8.168, 17.979], [5.963, 7.142, 16.56], [4.37, 4.265, 12.376], [2.944, 1.634, 16.55], [2.633, 0.724, 18.444], [9.577, 6.519, 15.12], [7.789, 4.512, 18.659], [3.71, 5.26, 16.624], [4.663, 4.576, 15.428], [9.591, 1.515, 16.509], [5.958, 6.109, 18.182], [4.049, 5.112, 13.884], [6.058, 8.605, 18.008], [0.38, 5.432, 14.933], [0.986, 0.946, 16.565], [2.47, 7.305, 16.533], [8.532, 10.198, 16.312], [7.813, 0.655, 20.26], [0.643, 4.574, 16.372], [8.579, 3.116, 12.386], [6.166, 5.384, 15.762]]}, "structure_after_r2SCAN": {"cell_angstrom": [10.5, 10.5, 29.0], "elements": "Si O Si O O O O O O Si O O O O Si Si O Si O Si O O O O Si O Si Si O O Si O O Si Si Si O O O Si O Si O O O Si Si Si Si O O O O O O O O O O O Si Si O O Si O O Si O O O O Hf O O O O O O O O O O O Hf Hf Hf O Hf O O O O O Hf Hf O O Hf O Hf O O O Hf O O O O Hf Hf O O Hf O O O O Hf Hf O O Hf Hf O O Hf O O Hf O O O Hf Hf O O O Hf O Hf O Hf O O O O O V V Sc O O Sc O V Sc O O O V O Sc O O O O O", "tags": "111010101100101011100001100001100000100110101101111001101110001000011100111121222112111212221112212122221211222122212111211211122111122112212222111111111111111111111111", "positions_angstrom": [[4.862, 9.642, 11.306], [10.381, 0.965, 10.094], [2.259, 8.719, 11.29], [9.895, 1.526, 5.987], [6.094, 3.411, 12.434], [2.95, 8.216, 5.265], [3.677, 8.829, 12.103], [3.954, 6.67, 8.69], [5.947, 3.176, 18.584], [9.841, 2.652, 13.528], [7.539, 0.433, 5.219], [5.524, 9.154, 5.19], [1.454, 7.324, 11.517], [8.316, 4.594, 7.631], [7.755, 9.532, 11.28], [4.426, 3.384, 8.513], [3.422, 2.745, 12.362], [7.219, 4.603, 8.823], [2.066, 2.234, 10.235], [0.412, 2.685, 6.53], [1.203, 8.597, 7.176], [1.874, 0.763, 8.155], [1.94, 2.366, 6.114], [7.338, 6.1, 9.481], [8.15, 6.415, 10.86], [10.326, 4.081, 5.965], [7.068, 9.426, 5.66], [8.041, 10.284, 8.26], [0.317, 2.795, 8.159], [5.189, 8.787, 9.947], [10.477, 0.408, 11.628], [9.375, 7.399, 7.211], [2.1, 6.208, 6.759], [9.219, 7.242, 5.593], [4.06, 9.236, 5.92], [2.875, 1.327, 6.965], [0.251, 1.56, 12.721], [3.12, 4.274, 8.185], [8.546, 5.795, 5.268], [7.502, 3.839, 11.735], [6.317, 9.842, 12.004], [1.636, 7.568, 5.987], [7.972, 7.942, 11.285], [5.764, 4.244, 8.16], [7.526, 3.614, 10.108], [3.51, 2.034, 10.907], [8.265, 1.59, 6.096], [4.037, 8.279, 8.926], [0.541, 6.778, 10.284], [4.561, 2.919, 10.044], [7.656, 10.145, 9.791], [0.289, 7.352, 5.06], [3.415, 0.221, 5.921], [9.726, 5.993, 10.758], [2.668, 8.765, 9.694], [9.588, 9.929, 7.924], [7.596, 5.437, 12.02], [4.143, 0.561, 10.979], [9.054, 10.194, 11.99], [7.849, 1.303, 7.674], [10.303, 8.498, 7.974], [2.657, 5.803, 8.234], [1.432, 5.897, 9.285], [7.112, 9.356, 7.292], [8.732, 4.411, 6.087], [4.313, 8.902, 7.471], [8.168, 8.371, 5.059], [0.986, 1.694, 9.159], [1.259, 9.916, 11.705], [10.464, 8.096, 9.516], [4.19, 2.051, 7.61], [7.878, 3.098, 5.594], [4.403, 9.638, 18.679], [7.235, 7.397, 16.013], [0.737, 5.577, 20.516], [4.059, -0.211, 16.818], [0.753, 3.857, 24.19], [1.784, 6.142, 15.043], [4.255, 3.858, 24.19], [0.754, 9.107, 24.191], [9.506, 1.448, 22.181], [0.24, 4.011, 13.788], [4.341, 0.319, 20.481], [7.754, 9.106, 24.19], [7.759, 9.525, 18.821], [9.255, 8.007, 16.339], [6.001, 7.005, 20.104], [4.256, 9.106, 24.19], [2.438, 7.04, 20.074], [6.005, 9.423, 22.371], [6.003, 1.45, 22.181], [9.506, 9.423, 22.37], [7.682, 5.557, 20.486], [9.355, 2.079, 14.935], [0.683, 4.252, 18.706], [2.504, 7.956, 23.761], [4.251, 6.666, 24.128], [4.275, 5.301, 11.464], [9.506, 2.706, 23.763], [0.708, 8.225, 16.834], [4.255, 5.291, 22.66], [7.757, 3.857, 24.191], [7.757, 6.664, 24.131], [4.256, 1.416, 24.138], [9.444, 6.819, 20.025], [2.504, 4.175, 22.372], [7.832, 2.782, 20.31], [2.203, 5.768, 18.498], [9.506, 4.17, 22.368], [6.005, 2.706, 23.764], [9.506, 7.955, 23.762], [9.577, 0.048, 18.666], [0.755, 6.664, 24.135], [4.256, 0.044, 22.665], [2.499, 6.702, 22.177], [4.189, 5.55, 20.445], [0.756, 1.416, 24.136], [7.711, 8.136, 20.339], [4.248, 4.236, 18.888], [0.992, 9.619, 18.424], [2.507, 1.454, 22.182], [2.589, 3.002, 18.395], [9.546, 1.581, 20.062], [2.505, 2.708, 23.765], [0.817, 0.327, 20.501], [2.733, 8.319, 18.356], [2.48, 1.739, 20.149], [6.006, 4.174, 22.372], [6.006, 6.699, 22.179], [6.032, 1.714, 20.086], [4.226, 2.844, 20.376], [0.717, 2.864, 20.194], [6.163, 0.311, 18.601], [7.756, 0.041, 22.663], [0.754, 5.293, 22.661], [0.637, 8.089, 19.863], [9.479, 5.331, 18.633], [7.755, 1.414, 24.133], [0.756, 0.043, 22.664], [9.458, 2.696, 18.245], [7.757, 5.29, 22.661], [9.508, 6.699, 22.179], [6.005, 7.956, 23.761], [2.506, 9.427, 22.373], [4.29, 8.09, 20.247], [4.512, 7.298, 16.262], [4.398, 2.581, 15.847], [8.919, 7.836, 18.241], [5.962, 6.757, 16.849], [4.498, 4.149, 12.522], [2.918, 1.278, 16.798], [2.609, 0.361, 18.698], [9.635, 6.256, 15.263], [7.773, 4.151, 18.906], [3.706, 4.892, 16.862], [4.683, 4.22, 15.673], [9.583, 1.184, 16.667], [5.926, 5.746, 18.456], [4.199, 4.84, 14.107], [6.052, 8.235, 18.277], [0.428, 5.156, 15.132], [0.967, 0.584, 16.8], [2.476, 6.955, 16.794], [8.59, 9.855, 16.475], [7.803, 0.285, 20.513], [0.616, 4.313, 16.595], [8.655, 3.015, 12.472], [6.191, 4.979, 16.082]]}, "run_times": ["melt and quench of 2 cells with the learned potential PET-MAD, 64 runs (168 atoms): 1,994 to 5,073 s each on 4 vCPUs (AMD EPYC, Intel Xeon).", "r²SCAN relaxation, 128 runs (168 atoms): 128 to 999 s each on 16 vCPUs (AMD EPYC, Intel Xeon).", "HSE06 single point, 4 runs (168 atoms): 721 to 1,553 s each on 16 vCPUs (AMD EPYC, Intel Xeon)."]}